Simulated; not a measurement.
{"formula": "KCrUO6(NO3)", "space_group": "P2_1/c", "property": "electric field gradients and quadrupole couplings", "method": {"name": "r²SCAN", "program": "dft", "known_error": "In our tests on 74 crystals, 83 quadrupole couplings of various elements lay typically 10% from the measured ones, and within 25% four times in five, though small ones can be far off."}, "notes": ["The gradients are for atoms at rest. Vzz is the tensor's principal value of largest size. A coupling is the size of eQVzz/h, for the isotope's tabulated quadrupole moment Q (Stone, IAEA, INDC(NDS)-0833, 2021). A site's number counts its element's sites in the structure's order. The gradients are calculated with harder PAW data than usual, which can change the gradients at elements other than U by about a tenth.", "Spin–orbit coupling is left out, which can move the gradients at and beside U. In our tests it moved some heavy elements' by next to nothing, and Bi's in Bi₂Se₃ by over half.", "The remaining notes are on the crystal's structure and ground state.", "Where empty 5f levels set the gap, that in r²SCAN can be far narrower than a hybrid functional's, and we haven't tested it against measurement.", "With spin–orbit coupling a gap in r²SCAN is usually too narrow, so it needn't be nearer the real one than the gap without."], "caution": "Some of these results are doubtful; see the notes after them.", "values": {"sites": {"K": {"Vzz_1e21_V_per_m2": 1.49, "asymmetry": 0.32, "isotope": "39K", "quadrupole_coupling_size_MHz": 2.18, "highest_NQR_line_MHz": 1.11}, "Cr": {"Vzz_1e21_V_per_m2": -1.15, "asymmetry": 0.98, "isotope": "53Cr", "quadrupole_coupling_size_MHz": 4.16, "highest_NQR_line_MHz": 2.39}, "U": {"Vzz_1e21_V_per_m2": 98.6, "asymmetry": 0.15, "Vzz_axis": "towards a neighbouring O"}, "N": {"Vzz_1e21_V_per_m2": 0.64, "asymmetry": 0.21, "isotope": "14N", "quadrupole_coupling_size_MHz": 0.316, "highest_NQR_line_MHz": 0.254}, "O1": {"Vzz_1e21_V_per_m2": -20.5, "asymmetry": 0.86, "isotope": "17O", "quadrupole_coupling_size_MHz": 12.7, "highest_NQR_line_MHz": 3.44}, "O2": {"Vzz_1e21_V_per_m2": 0.76, "asymmetry": 0.84, "isotope": "17O", "quadrupole_coupling_size_MHz": 0.468, "highest_NQR_line_MHz": 0.127}, "O3": {"Vzz_1e21_V_per_m2": 20.9, "asymmetry": 0.49, "isotope": "17O", "quadrupole_coupling_size_MHz": 12.9, "highest_NQR_line_MHz": 3.72}, "O4": {"Vzz_1e21_V_per_m2": 20.9, "asymmetry": 0.51, "isotope": "17O", "quadrupole_coupling_size_MHz": 12.9, "highest_NQR_line_MHz": 3.71}, "O5": {"Vzz_1e21_V_per_m2": 1.52, "asymmetry": 0.66, "isotope": "17O", "quadrupole_coupling_size_MHz": 0.942, "highest_NQR_line_MHz": 0.264}, "O6": {"Vzz_1e21_V_per_m2": 4.45, "asymmetry": 0.58, "isotope": "17O", "quadrupole_coupling_size_MHz": 2.76, "highest_NQR_line_MHz": 0.781}, "O7": {"Vzz_1e21_V_per_m2": 4.54, "asymmetry": 0.86, "isotope": "17O", "quadrupole_coupling_size_MHz": 2.81, "highest_NQR_line_MHz": 0.76}, "O8": {"Vzz_1e21_V_per_m2": 4.03, "asymmetry": 0.79, "isotope": "17O", "quadrupole_coupling_size_MHz": 2.49, "highest_NQR_line_MHz": 0.683}, "O9": {"Vzz_1e21_V_per_m2": 0.87, "asymmetry": 0.58, "isotope": "17O", "quadrupole_coupling_size_MHz": 0.541, "highest_NQR_line_MHz": 0.153}}}, "structure": {"cell": {"a": 10.026, "b": 7.225, "c": 14.292, "beta": 125.16}, "sites": [["K", "4e", 0.1831, 0.0545, 0.1849], ["Cr", "4e", 0.3618, 0.5681, 0.312], ["U", "4e", 0.3149, 0.7038, 0.0389], ["N", "4e", 0.1223, 0.133, 0.4229], ["O", "4e", 0.0362, 0.235, 0.8719], ["O", "4e", 0.1278, 0.6703, 0.4731], ["O", "4e", 0.1702, 0.0231, 0.378], ["O", "4e", 0.1714, 0.0929, 0.5249], ["O", "4e", 0.2321, 0.0933, 0.7666], ["O", "4e", 0.3218, 0.6972, 0.2021], ["O", "4e", 0.3529, 0.6993, 0.4029], ["O", "4e", 0.4529, 0.5232, 0.624], ["O", "4e", 0.4984, 0.0778, 0.3885]], "relaxed_in": "r²SCAN", "starting_structure": "a calculated one from the Materials Project"}, "ground_state": {"method": "r²SCAN", "program": "dft", "energy_above_hull_meV_per_atom": 0, "magnetic_order": "none"}, "notes_on_the_results": {"notes": ["Among the atoms of U, Vzz lies along 2 different directions.", "Where the asymmetry is near 1, Vzz's sign and axis say little.", "The remaining notes are on the crystal's structure and ground state.", "The ground state's band edges weren't searched for again with spin–orbit coupling, so its gap with that may be too wide."]}, "run_times": {"this_property": ["r²SCAN single point with electric field gradients (52 atoms, 54 k-points, 800 eV cutoff): 3.9 min on 16 vCPUs (AMD EPYC)."]}}